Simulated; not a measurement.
{"formula": "Ca3IrZn2", "space_group": "Pnma", "property": "Bader charges", "method": {"name": "r²SCAN, with Bader's analysis of the density", "program": "our DFT code", "known_error": "In our tests on over 100 crystals, our DFT code's and VASP's mean charges of an element differed by 0.01 e in the median, and by about 0.3 e at most, in perchlorates, where our DFT code's match a calculation with all the electrons."}, "notes": ["Sites are numbered by element in the order of the structure's list, and are given only where an element's atoms differ by 0.05 e or more.", "A Bader charge is not an oxidation state: in a salt it's usually smaller, and in an alloy it also counts how the atoms share the space.", "Our own script averages the atoms' charges, and gives any maximum of the density on a bond between two like atoms of a non-metal or metalloid to those atoms.", "Electrons between the atoms, as in an electride, count as an atom's unless the density has a maximum there.", "The values leave out spin–orbit coupling."], "structure": {"cell": {"a": 11.981, "b": 4.232, "c": 12.074}, "sites": [["Ca", "4c", 0.055, 0.25, 0.1264], ["Ca", "4c", 0.2236, 0.25, 0.7902], ["Ca", "4c", 0.3878, 0.25, 0.0471], ["Ir", "4c", 0.1243, 0.25, 0.3677], ["Zn", "4c", 0.2972, 0.25, 0.4844], ["Zn", "4c", 0.4754, 0.25, 0.8121]], "relaxed_in": "r²SCAN", "starting_structure": "a calculated one from the Alexandria database"}, "values": {"mean_charges_e": {"Ca": 1.31, "Ir": -1.98, "Zn": -0.98}, "charges_of_unlike_sites_e": {"Zn1": -1.28, "Zn2": -0.68}, "mean_basin_volumes_Å3": {"Ca": 16.5, "Ir": 34.6, "Zn": 34.4}}, "ground_state": {"method": "r²SCAN", "program": "our DFT code", "energy_above_hull_meV_per_atom": 0, "magnetic_order": "none"}, "run_times": {"this_property": ["Our DFT code, r²SCAN single point with Bader charges (24 atoms, 144 k-points): 33 s on 16 vCPUs (AMD EPYC)."]}}